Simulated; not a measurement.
{"formula": "RhAs", "space_group": "Pnma", "property": "electric field gradients and quadrupole couplings", "method": {"name": "r²SCAN", "program": "dft", "known_error": "In our tests on 74 crystals, 83 quadrupole couplings of various elements lay typically 10% from the measured ones, and within 25% four times in five, though small ones can be far off."}, "notes": ["The gradients are for atoms at rest. Vzz is the tensor's principal value of largest size. A coupling is the size of eQVzz/h, for the isotope's tabulated quadrupole moment Q (Stone, IAEA, INDC(NDS)-0833, 2021)."], "caution": "Some of these results are doubtful; see the notes after them.", "values": {"sites": {"Rh": {"Vzz_1e21_V_per_m2": -1.18, "asymmetry": 0.21}, "As": {"Vzz_1e21_V_per_m2": 9.14, "asymmetry": 0.93, "Vzz_axis": "at 89° to its shortest bond (to Rh)", "isotope": "75As", "quadrupole_coupling_size_MHz": 68.7, "highest_NQR_line_MHz": 39.0}}}, "structure": {"cell": {"a": 5.674, "b": 3.613, "c": 6.091}, "sites": [["Rh", "4c", -0.0007, 0.25, 0.1954], ["As", "4c", 0.1969, 0.25, 0.586]], "relaxed_in": "r²SCAN", "starting_structure": "a measured one from the Crystallography Open Database"}, "ground_state": {"method": "r²SCAN", "program": "dft", "energy_above_hull_meV_per_atom": 23, "magnetic_order": "none"}, "notes_on_the_results": {"notes": ["By Löwdin's projections, As's p orbital along the axis of Vzz holds 1.07 electrons, and the two across it 1.16 each on average. These counts move charge from anions to cations, so they compare only between sites with like neighbours, and to about 0.03 electron. In our tests an imbalance of under 0.2 electron followed the gradient poorly.", "At Rh, a coarser mesh of k-points may change the gradient by up to a quarter, or by 0.04 × 10²¹ V/m² where it is small.", "Where the asymmetry is near 1, Vzz's sign and axis say little."]}, "run_times": {"this_property": ["r²SCAN single point with electric field gradients, 2 runs (8 atoms): 7 s (1,456 k-points) and 12 s (3,192 k-points) on 16 vCPUs (AMD EPYC).", "r²SCAN single point (8 atoms, 672 k-points): 24 s on 4 vCPUs (Intel Xeon).", "Together these used 6.7 vCPU-minutes."]}}